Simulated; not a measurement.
{"formula": "SrPd3Se4", "space_group": "Pm-3n", "property": "relaxed structure and formation energy", "method": {"name": "r²SCAN", "program": "dft", "known_error": "On compounds other than oxides and halides in our tests, it missed measured formation enthalpies by 0.06 eV per atom and volumes by 1.6% on average. Its competing phases and elements may have used any of our builds. Put on one zero, their energies agreed within 0.13 meV per atom in nine of ten, but about one magnetic run in fifty ended in another state."}, "notes": ["A learned potential took the relaxation's first steps, and DFT finished it. No distortion of lower symmetry was looked for, except any that an order of spins or orbitals brings, so the crystal may be unstable against one.", "The hull is built from a list of measured and predicted phases of these elements, in the same method. Most of those were relaxed by a learned potential and then loosely by DFT, which in a few left the potential's cell as it was.", "In our tests the cohesive energies of 22 transition metals missed by 0.4 eV per atom on average, and a compound carries its elements' errors in proportion.", "Our list of phases has no other structure of this formula, so none was compared."], "caution": "Some of these results are doubtful; see the notes after them.", "structure": {"cell": {"a": 7.07}, "sites": [["Sr", "2a", 0, 0, 0], ["Pd", "6c", 0.25, 0, 0.5], ["Se", "8e", 0.25, 0.25, 0.25]], "relaxed_in": "r²SCAN", "before_relaxation": {"source": "a calculated one from the Open Quantum Materials Database", "space_group": "Pm-3n", "cell": {"a": 7.089}, "sites": [["Sr", "2a", 0, 0, 0], ["Pd", "6c", 0.25, 0, 0.5], ["Se", "8e", 0.25, 0.25, 0.25]]}}, "values": {"formation_energy_eV_per_atom": -0.818, "energy_above_hull_meV_per_atom": 68, "cohesive_energy_eV_per_atom": 3.84, "band_gap_eV": 0.0, "states_at_fermi_level_per_eV_per_atom": 0.06, "unenhanced_sommerfeld_coefficient_mJ_per_K2_per_mol_of_atoms": 0.13, "density_g_per_cm3": 6.79, "volume_Å3_per_atom": 22.09, "magnetic_order": "none", "dimensions_of_bonding": 3, "is_polar": false, "nearest_neighbours_Å": {"Pd–Se": 2.5, "Sr–Se": 3.06}, "neighbours": {"Sr": "8 Se at 3.06 Å [SrSe₈ cube]", "Pd": "4 Se at 2.50 Å [PdSe₄ square]", "Se": "3 Pd at 2.50 Å and 2 Sr at 3.06 Å"}, "shortest_distances_of_other_pairs_Å": {"Pd–Pd": 3.54, "Sr–Pd": 3.95}, "lowest_mixture_of_other_formulas": [{"formula": "PdSe", "space_group": "P4_2/m", "share_of_atoms": 0.75, "formation_energy_eV_per_atom": -0.389, "structure_is_from": "the Materials Project"}, {"formula": "SrSe", "space_group": "Fm-3m", "share_of_atoms": 0.25, "formation_energy_eV_per_atom": -2.376, "structure_is_from": "the Materials Project"}], "energy_above_that_mixture_meV_per_atom": 68}, "notes_on_the_results": {"notes": ["The states at the Fermi level are averaged over about 0.1 eV. Its bands overlap so little that this average may be what gives it most of them, so they and the Sommerfeld coefficient are only rough.", "Through its 8 Se, Sr shares edges with 12 Pd, and corners with 8 Sr. Through its 4 Se, Pd shares edges with 4 Sr, and corners with 8 Pd (Pd–Se–Pd 120°).", "The formation energy is relative to fcc Sr (ferromagnetic in r²SCAN, unlike the real metal; the moments lower that metal by about 8 meV per Sr atom), fcc Pd (ferromagnetic in r²SCAN, unlike the real metal; the moments lower that metal by about 10 meV per Pd atom) and trigonal Se.", "No moments survive from a start with parallel spins.", "Any gap is under 0.05 eV, as the valence and conduction bands touch or nearly do. They are at most 0.01 eV apart.", "Its bands, in r²SCAN, touch or overlap only slightly, and that functional can close a real gap."]}, "run_times": {"relaxation_and_ground_state": ["The learned potential PET-MAD, first guess at the structure, which DFT may not use (16 atoms): 15 s on 4 vCPUs (AMD EPYC).", "r²SCAN single point, 5 runs (16 atoms): from 11 s (32 k-points, light settings) to 30 s (128 k-points) on 4 vCPUs (Intel Xeon), summing to 1.8 min.", "r²SCAN relaxation (16 atoms, 54 k-points, 3 steps): 27 s on 4 vCPUs (Intel Xeon).", "r²SCAN single point with band energies, 2 runs (16 atoms, 108 k-points): 13 s (bands at 36 k-points) and 35 s (bands at 119 k-points) on 16 vCPUs (Intel Xeon).", "r²SCAN single point with band energies (16 atoms, 108 k-points, bands at 10 k-points): 30 s on 4 vCPUs (Intel Xeon).", "Together these used 25 vCPU-minutes."]}}